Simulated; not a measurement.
{"formula": "Ag3Ni2RhO6", "space_group": "C2/m", "property": "electric field gradients and quadrupole couplings", "method": {"name": "r²SCAN+U (U = 2.4 eV on Ni)", "program": "our DFT code", "known_error": "In our tests on 74 crystals, none a known magnet or with a U, 83 quadrupole couplings lay typically 10% from the measured ones, but small ones can be far off, and in four salts with nearly degenerate d orbitals Fe's Mössbauer splittings were mostly 1.6 to 3 times too large."}, "notes": ["The gradients are for atoms at rest. Vzz is the tensor's principal value of largest size. A coupling is the size of eQVzz/h, for the isotope's tabulated quadrupole moment Q (Stone, IAEA, INDC(NDS)-0833, 2021). A site's number counts its element's sites in the structure's order.", "The gradient at Ni is less sure than the known error says. In our repeats of gradients over 0.3 × 10²¹ V/m² that passed our other checks, our DFT code's and VASP's sizes differed by over a quarter at 17 of 48 sites of Ni and 12 of 44 of Ir, against 4% of all others.", "The gradients are those of the magnetic state, whose order, uneven filling of the orbitals or slight distortion can give a site a gradient or an asymmetry that the structure's symmetry forbids. Where it makes a site's atoms differ, the largest is given. An NQR line leaves out the hyperfine field of that order, which would split it.", "The remaining notes are on the crystal's structure and ground state.", "r²SCAN+U can choose the wrong magnetic order, or give one to a crystal that really has none."], "caution": "Some of these results are doubtful; see the notes after them.", "values": {"sites": {"Ag1": {"Vzz_1e21_V_per_m2": -16.7, "asymmetry": 0.04}, "Ag2": {"Vzz_1e21_V_per_m2": -16.8, "asymmetry": 0.0}, "Ni": {"Vzz_1e21_V_per_m2": 0.43, "asymmetry": 0.04, "isotope": "61Ni", "quadrupole_coupling_size_MHz": 1.69, "highest_NQR_line_MHz": 0.843}, "Rh": {"Vzz_1e21_V_per_m2": -3.58, "asymmetry": 0.04}, "O1": {"Vzz_1e21_V_per_m2": 4.34, "asymmetry": 0.73, "Vzz_axis": "at 30° to its shortest bond (to Rh)", "isotope": "17O", "quadrupole_coupling_size_MHz": 2.69, "highest_NQR_line_MHz": 0.743}, "O2": {"Vzz_1e21_V_per_m2": 4.29, "asymmetry": 0.69, "Vzz_axis": "at 29° to its shortest bond (to Rh)", "isotope": "17O", "quadrupole_coupling_size_MHz": 2.66, "highest_NQR_line_MHz": 0.74}}}, "structure": {"cell": {"a": 5.203, "b": 9.019, "c": 6.404, "beta": 105.75}, "sites": [["Ag", "2a", 0, 0, 0], ["Ag", "4g", 0, 0.3354, 0], ["Ni", "4h", 0, 0.1666, 0.5], ["Rh", "2d", 0, 0.5, 0.5], ["O", "4i", 0.1161, 0, 0.3352], ["O", "8j", 0.1099, 0.3357, 0.336]], "relaxed_in": "r²SCAN+U (U = 2.4 eV on Ni)", "starting_structure": "a guess, made by putting other elements into another crystal's structure, and relaxing or resizing it with learned potentials"}, "ground_state": {"method": "r²SCAN+U", "program": "our DFT code", "energy_above_hull_meV_per_atom": 0, "magnetic_order": "ferrimagnetic"}, "notes_on_the_results": {"notes": ["By Löwdin's projections, O1's p orbital along the axis of Vzz holds 1.60 electrons, and the two across it 1.71 each on average; O2's p orbital along the axis of Vzz holds 1.60 electrons, and the two across it 1.71 each on average. These counts move charge from anions to cations, so they compare only between sites with like neighbours, and to about 0.03 electron. In our tests an imbalance of under 0.2 electron followed the gradient poorly.", "At Ag1, Ag2, Ni and Rh, a coarser mesh of k-points may change the gradient by up to a quarter, or by 0.04 × 10²¹ V/m² where it is small.", "The remaining notes are on the crystal's structure and ground state.", "The electrons with a U may settle in several states, and this is the lowest that a search found in this cell.", "The crystal comes out as a metal with its U, which suits insulators: a U favours moments, and an order of charges or orbitals that would open a gap can be missed.", "The ground state leaves out spin–orbit coupling, which is strong on Rh, and can change or remove the moments, and with them the order and any gap."]}, "run_times": {"this_property": ["Our DFT code, r²SCAN+U single point with electric field gradients, 2 runs (12 atoms, spin-polarised): 55 s (640 k-points) and 83 s (1,296 k-points) on 16 vCPUs (AMD EPYC).", "Our DFT code, r²SCAN+U single point (12 atoms, 640 k-points, spin-polarised): 87 s on 16 vCPUs (AMD EPYC).", "Together these used 60 vCPU-minutes."]}}